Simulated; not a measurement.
{"formula": "HfZr2NiAu2Al3", "space_group": "Amm2", "property": "Mössbauer parameters", "of": {"nucleus": "197Au"}, "method": {"name": "r²SCAN", "program": "dft", "known_error": "Those of linear gold(I) were 11 to 38% too small, and those of square-planar gold(III) up to 1.9 mm/s off, most of all where the measured one is near zero."}, "notes": ["Spin–orbit coupling is left out, which can move the gradients at and beside Hf and Au. In our tests it moved some heavy elements' by next to nothing, and Bi's in Bi₂Se₃ by over half.", "The line was fitted to shifts from −1.47 to +2.45 mm/s, so one outside that range may be further off."], "structure": {"cell": {"a": 4.029, "b": 11.584, "c": 6.756}, "sites": [["Hf", "2a", 0, 0, 0], ["Zr", "4d", 0, 0.2004, 0.4016], ["Ni", "2a", 0, 0, 0.6068], ["Au", "4e", 0.5, 0.1646, 0.1008], ["Al", "2b", 0.5, 0, 0.3669], ["Al", "4e", 0.5, 0.1187, 0.7199]], "relaxed_in": "r²SCAN", "starting_structure": "a calculated one from the Open Quantum Materials Database"}, "values": {"sites": {"Au": {"isomer_shift_mm_per_s": null, "quadrupole_splitting_mm_per_s": -1.86, "Vzz_1e21_V_per_m2": -17.4, "asymmetry": 0.2, "Vzz_axis": "along a"}}}, "ground_state": {"method": "r²SCAN", "program": "dft", "energy_above_hull_meV_per_atom": 0, "magnetic_order": "none"}, "notes_on_the_results": {"notes": ["The parameters are for atoms at rest. Velocities are for the γ ray of 77.3 keV. The splitting has the sign of eQVzz, for the ground level's tabulated quadrupole moment Q of +547 mb (Stone, IAEA, INDC(NDS)-0833, 2021).", "At Au the isomer shift comes out as +6.01 mm/s.", "By Löwdin's projections in the DFT code, Au's d orbitals hold 9.44 electrons, and dxy + dx²−y² − (dxz + dyz)/2 − dz² is 0.00, with z along the axis of Vzz. These counts move charge from anions to cations, so they compare only between sites with like neighbours, and to about 0.03 electron. A positive imbalance makes Vzz more positive, but uneven p orbitals, which aren't counted, often outweigh it.", "The isomer shift is against a source in Pt, from the density at the nucleus by a straight line that is fitted to the measured shifts of 12 sites. It misses those by nearly a fifth of their range, so the shift isn't given as a value."]}, "run_times": {"this_property": ["r²SCAN single point with electric field gradients (9 atoms, 2,496 k-points): 4.6 min on 4 vCPUs (Intel Xeon).", "r²SCAN single point with electric field gradients on a coarser k-mesh as a check (9 atoms, 1,152 k-points): 1.8 min on 4 vCPUs (Intel Xeon).", "r²SCAN single point (9 atoms, 540 k-points): 54 s on 4 vCPUs (AMD EPYC).", "Together these used 29 vCPU-minutes."]}}